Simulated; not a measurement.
{"formula": "SrMg2Sb2", "space_group": "P-3m1", "property": "point defect", "of": {"defect": "La on Sr's site"}, "method": {"name": "HSE06 supercell at one k-point, with the atoms held where r²SCAN+rVV10 left them after a search in PBEsol, and corrected for its size", "program": "VASP 6.6.1, with our DFT code for the band gap and the permittivities, and pydefect 0.10.1 for the correction"}, "notes": ["Charges from +1 to −1 were calculated, in a supercell of 50 atoms whose images lie 11.3 Å apart. There, at one mean-value k-point, away from Γ, VASP relaxed ten defect structures with PBEsol, and then, with r²SCAN+rVV10, the best at each charge that the defect held. A relaxation stops, often at its first step in the second functional, once it is predicted to gain under 4 meV more in the first or 8 meV in the second, and that gain is counted. One that runs out of steps may have up to 50 meV left. The size correction (after Kumagai and Oba) uses a static permittivity of 13.2 to 14.6 by axis.", "Only the nearest neighbours are listed, so longer bonds may be left out.", "The remaining notes are on the crystal's structure and ground state.", "The gap in r²SCAN+rVV10 is typically 20 to 30% too narrow, by our tests.", "With spin–orbit coupling a gap in r²SCAN+rVV10 is usually too narrow, so it needn't be nearer the real one than the gap without."], "caution": "Some of these results are doubtful; see the notes after them.", "structure": {"cell": {"a": 4.708, "c": 7.821}, "sites": [["Sr", "1a", 0, 0, 0], ["Mg", "2d", "1/3", "2/3", 0.3723], ["Sb", "2d", "1/3", "2/3", 0.7429]], "relaxed_in": "r²SCAN+rVV10", "starting_structure": "a measured one from the Crystallography Open Database"}, "values": {"host_band_gap_eV": 1.5, "stable_charges": [1, 0], "transition_levels": [{"charges": "+1/0", "above_valence_band_eV": null, "below_conduction_band_eV": null}]}, "ground_state": {"method": "r²SCAN+rVV10", "program": "our DFT code", "energy_above_hull_meV_per_atom": 0, "magnetic_order": "none"}, "notes_on_the_results": {"notes": ["VASP then ran HSE06 on two of the defect's structures and on the perfect cell, with the atoms held. Those are the states that were stable in r²SCAN or might become so, with any other spin that lay lowest in PBEsol but that neither of the two could hold, and the hybrid hasn't tested any other charge. The valence-band top is the perfect cell's highest level, moved by r²SCAN's step from its k-point to the true top, and the gap of 1.5 eV is HSE06's by our DFT code. These values leave out spin–orbit coupling, which narrows the ground state's gap by 0.21 eV.", "A carrier is widely spread in the hybrid. In so small a cell its exchange with itself and the size correction then make its level too deep, so that isn't settled.", "As the Fermi level rises through the gap, the defect's charge goes from +1 to 0. (+1/0) isn't settled, and came out 1.32 eV above the valence-band top and 0.18 eV below the conduction-band bottom. No negative state was found to be stable in the gap.", "Counting from the valence-band top, the study from r²SCAN+rVV10's energies, in the same gap, has (+1/0) shallow, about 0.023 eV from the conduction-band bottom by a hydrogen-like model.", "At a charge of +1, it has 6 Sb at 3.32 Å and 6 Mg at 3.99 Å, where Sr had 6 Sb at 3.38 Å and 6 Mg at 3.98 Å. At a charge of 0, with one unpaired electron and 35% of the atoms' spin on one La, it has 6 Sb at 3.32 Å and 6 Mg at 3.97 to 4.00 Å, where Sr had 6 Sb at 3.38 Å and 6 Mg at 3.98 Å.", "At a charge of 0 a carrier has a wide orbital, which in so small a cell gains up to 0.09 eV too much by exchange with itself, so it may be bound that much less.", "Where La has a partly filled d or f shell, its levels are less sure, since its structures and spins come from semilocal functionals, and a hybrid too can misplace such a shell. At a charge of −1 the extra electrons spread widely from each of the search's usual starting structures that settled in PBEsol, whose conduction band lies too low. So four distorted starting structures were relaxed again at a k-point where that band lies 0.38 eV higher. None gave a settled structure with those electrons localised in the gap. A DX centre isn't ruled out."], "on_the_method": {"known_error": "Twenty donors' levels were 0.13 eV from measured ones on average, but the eight deeper than 0.1 eV were 0.3 off and the worst 1.2."}}, "run_times": {"this_property": ["Our DFT code, r²SCAN single point, 2 runs (5 atoms): 5 s (75 k-points) and 7 s (288 k-points) on 4 vCPUs (AMD EPYC).", "Our DFT code, r²SCAN single point with band energies, 2 runs (5 atoms, 75 k-points): 6 s (bands at 22 k-points) and 9 s (bands at 68 k-points) on 4 vCPUs (AMD EPYC).", "Our DFT code, HSE06 single point with band energies (5 atoms, 144 k-points, bands at 1 k-point): 16 s on 16 vCPUs (AMD EPYC).", "Our DFT code, r²SCAN single point with band energies (5 atoms, 144 k-points, bands at 4 k-points): 3 s on 4 vCPUs (AMD EPYC).", "Our DFT code, r²SCAN DFPT Γ-point phonons, permittivity and Born charges with their ground state (5 atoms, 144 k-points, 405-point k-mesh for the density and further k-points of its own for the field's response): 48 s on 16 vCPUs (Intel Xeon).", "pydefect, finite-size charge corrections, 10 runs: 2 to 3 s each on 4 vCPUs (AMD EPYC), summing to 23 s.", "Its runs, timed or not, include those on the perfect crystal, and the semilocal search for the defect's structures."]}}